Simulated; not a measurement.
{"material": "Ti₂Ga₃ on InGaAs₂(001)", "family": "metallic compounds on III–V and II–VI semiconductors", "design": {"semiconductor": "InGaAs2", "face": "(001)", "contact": "Ti2Ga3"}, "name": "Ti₂Ga₃ on InGaAs₂(001)", "semiconductor": "InGaAs2", "semiconductor_face": "(001)", "contact": "Ti2Ga3", "contact_structure": "relaxed from COD 1522704", "contact_space_group": "P4/m", "spin": "none, so any magnetic order is left out", "terminating_element": null, "segregated_element": null, "method": "Periodic cells of alternating semiconductor and contact, each with two interfaces and its own orientation of the contact, which takes the strain. The learned potential PET-MAD chose each cell's endings and arrangement. Our DFT code then relaxed all but the semiconductor's middle in r²SCAN (PAW, 480 eV). A barrier joins r²SCAN's Fermi level to the bulk's HSE06 band edges through the electrostatic potential in that middle, with spin–orbit coupling in the valence edge. It and the interface energy are means of the cell's two interfaces. The interface energy is against the bulk semiconductor and the strained contact, whose strain energy is the learned potential's, at the chemical potentials given, which are in the middle of any range that is left free, and against the pure element for any added atoms. That with no reservoir has each cell at the potentials that favour it least, of those that the two crystals allow with the difference between the two mixed elements held as given. A relaxation has settled once its forces are under 0.12 eV/Å and the next step promises under 0.03 eV, or once they are under 0.35 eV/Å and two steps have gained under 0.03 eV.", "check_against_measurements": {"summary": "This method failed its comparison with measurements on such contacts. Against 47 published barriers of cleanly laid contacts on III–V crystals, nearly all pure metals and two on an antimony-covered face, it was 0.30 eV off (root mean square), and 0.19 eV too low on average. The difference between two contacts on one crystal was 0.22 eV off, which is worse than the 0.17 eV of predicting none, though the difference between two semiconductors under one metal did beat that. These compounds, the ordered alloys and interface energies are unchecked. So these values are this method's, and aren't known to be a real contact's.", "properties": {}}, "notes": ["arsenic's chemical potential is against its layers as r²SCAN relaxed them, which lie much further apart than in grey arsenic", "every interface is clean and at 0 K; the search lets the outer 3 to 4 Å of each crystal mix, which for a reactive metal can take up most or all of the contact, as that may be only 11 Å thick", "the search is short and can miss the lowest arrangement, and the barriers have no image lowering or band bending", "the k-mesh is shifted to leave out the zone's centre, so states at a band's very edge aren't sampled; a negative barrier means that the Fermi level lies in the band, and its size is rough", "VASP supplied the band edges' small steps from the k-mesh to the true extrema, and the spin–orbit shift", "the two mixed elements' chemical potentials differ as the energies of formation of InAs and GaAs do, or as nearly as the contact allows", "InGaAs₂ is an ordered crystal, which stands for the alloy with equal parts"], "caution": "Some of these results are doubtful; see the notes after them.", "electron_barrier_eV": -0.09, "hole_barrier_eV": 0.61, "hse06_band_gap_eV": 0.52, "interface_energy_J_per_m2": 0.47, "interface_energy_with_no_reservoir_J_per_m2": 1.07, "values_are": "means over the cells", "cells_without_a_result": 0, "barrier_standard_error_eV": 0.08, "barrier_standard_error_is": "from the 0.14 eV by which such a contact's cells usually scatter", "chemical_potentials_against_the_elements_eV": {"In": -0.36, "Ga": -0.49, "As": -0.36, "Ti": -0.54}, "cells": [{"contact_face": "(001)", "contact_strains_percent": [5.2, 5.2], "area_angstrom2": 86.3, "formula": "As47Ga57In20Ti33", "electron_barrier_eV": -0.18, "hole_barrier_eV": 0.7, "interface_energy_J_per_m2": 0.27, "k_mesh": [4, 4, 1], "largest_force_eV_per_angstrom": 0.072, "relaxation_settled": true, "thickest_mixed_layer_angstrom": 0.4, "contact_atoms": 70, "contact_atoms_over_3.6_angstrom_from_the_semiconductors": 43, "structure_from_the_learned_potential": {"lattice_angstrom": [[-8.308, -4.154, 0.0], [4.154, -8.308, 0.0], [-0.058, -4.115, 38.818]], "species": ["Ga", "Ga", "Ga", "Ga", "Ga", "Ga", "Ga", "Ga", "Ga", "Ga", "Ga", "Ti", "Ti", "Ti", "Ti", "Ti", "Ti", "Ti", "Ti", "As", "As", "As", "As", "As", "As", "As", "In", "In", "In", "In", "In", "As", "As", "As", "As", "As", "Ga", "Ga", "Ga", "Ga", "Ga", "As", "As", "As", "As", "As", "In", "In", "In", "In", "In", "As", "As", "As", "As", "As", "Ga", "Ga", "Ga", "Ga", "Ga", "As", "As", "As", "As", "As", "In", "In", "In", "In", "In", "As", "As", "As", "As", "As", "Ga", "Ga", "Ga", "Ga", "Ga", "As", "As", "As", "As", "As", "In", "In", "In", "In", "In", "As", "As", "As", "As", "As", "Ga", "Ga", "Ga", "Ga", "Ga", "Ti", "As", "As", "As", "As", "As", "Ti", "Ti", "Ga", "Ti", "Ti", "Ti", "Ti", "Ti", "Ga", "Ti", "Ga", "Ga", "Ga", "Ga", "Ga", "Ga", "Ga", "Ga", "Ga", "Ga", "Ti", "Ti", "Ti", "Ti", "Ti", "Ti", "Ti", "Ti", "Ga", "Ga", "Ga", "Ga", "Ga", "Ga", "Ga", "Ga", "Ga", "Ga", "Ga", "Ga", "Ti", "Ti", "Ti", "Ti", "Ti", "Ti", "Ti", "Ti", "Ga", "Ga"], "cartesian_positions_angstrom": [[-0.001, -2.079, -15.753], [-2.079, -8.306, -15.615], [-6.174, -8.114, -15.61], [2.017, -8.495, -15.606], [-0.009, -10.184, -15.585], [-4.148, -6.428, -15.584], [-1.948, -4.146, -15.578], [-6.361, -4.162, -15.575], [-0.308, -6.206, -15.58], [-3.847, -10.411, -15.58], [2.077, -6.224, -13.834], [0.094, -8.081, -13.733], [-4.245, -8.529, -13.737], [0.259, -4.412, -13.667], [3.889, -8.042, -13.66], [-1.742, -10.651, -13.568], [-2.412, -5.962, -13.572], [-2.451, -2.343, -13.491], [-5.857, -5.956, -13.484], [-4.154, -4.149, -13.311], [0.0, -2.073, -13.229], [-2.078, -8.302, -12.287], [-6.009, -8.322, -11.93], [1.849, -8.291, -11.921], [-1.399, -4.422, -11.728], [-6.919, -3.871, -11.725], [-6.216, -6.146, -10.31], [-2.078, -2.146, -10.3], [2.079, -6.223, -10.193], [-2.049, -10.111, -10.193], [-2.098, -6.49, -10.19], [0.009, -2.072, -8.719], [-4.117, -2.077, -8.668], [-4.187, -6.221, -8.668], [-0.008, -6.261, -8.635], [-4.14, -10.342, -8.637], [-4.19, -8.286, -7.258], [-4.151, -4.149, -7.287], [0.043, -8.319, -7.26], [-0.022, -4.137, -7.313], [0.03, -0.005, -7.315], [2.045, -4.151, -5.926], [-6.223, -4.158, -5.934], [-2.072, -8.308, -5.937], [-2.079, -4.15, -5.933], [2.118, -8.311, -5.927], [2.077, -6.231, -4.323], [-6.231, -6.231, -4.323], [-2.077, -10.385, -4.323], [-2.077, -6.231, -4.323], [-2.077, -2.077, -4.323], [-4.154, -10.385, -2.726], [-4.154, -6.231, -2.726], [-4.154, -2.077, -2.726], [0.0, -6.231, -2.726], [0.0, -2.077, -2.726], [-4.154, -8.308, -1.363], [-4.154, -4.154, -1.363], [0.0, -8.308, -1.363], [0.0, -4.154, -1.363], [0.0, 0.0, -1.363], [2.077, -4.154, 0.0], [-6.231, -4.154, 0.0], [-2.077, -8.308, 0.0], [-2.077, -4.154, 0.0], [2.077, -8.308, 0.0], [2.077, -6.231, 1.597], [-6.231, -6.231, 1.597], [-2.077, -10.385, 1.597], [-2.077, -6.231, 1.597], [-2.077, -2.077, 1.597], [-4.154, -10.385, 3.195], [-4.154, -6.231, 3.195], [-4.154, -2.077, 3.195], [0.0, -6.231, 3.195], [0.0, -2.077, 3.195], [-4.154, -8.308, 4.557], [-4.154, -4.154, 4.557], [0.0, -8.308, 4.557], [0.0, -4.154, 4.557], [0.0, 0.0, 4.557], [2.068, -4.162, 5.94], [-6.24, -4.151, 5.947], [-2.078, -8.314, 5.922], [-2.068, -4.138, 5.939], [2.087, -8.313, 5.936], [-2.074, -6.232, 7.49], [-6.279, -6.236, 7.527], [2.096, -6.241, 7.532], [-2.081, -2.062, 7.544], [-2.082, -10.37, 7.534], [-4.177, -6.12, 9.085], [-0.012, -6.415, 9.094], [-4.145, -10.419, 9.133], [-4.14, -2.109, 9.145], [-0.024, -2.244, 9.192], [-4.155, -8.182, 10.272], [-0.039, -4.39, 10.396], [-4.178, -4.123, 10.509], [-0.014, -8.408, 10.516], [0.098, -1.583, 11.525], [-4.154, -10.486, 11.656], [2.034, -4.148, 11.864], [-2.132, -4.641, 11.861], [2.096, -7.839, 11.891], [-2.098, -8.454, 11.944], [-6.218, -3.941, 12.041], [-0.217, -3.86, 13.525], [0.14, -8.367, 13.588], [-2.198, -2.031, 13.611], [-4.063, -3.95, 13.619], [-6.14, -6.268, 13.645], [-2.216, -6.447, 13.685], [2.13, -6.023, 13.736], [-0.176, -0.211, 13.737], [-4.222, -8.298, 13.794], [-2.345, -10.311, 13.803], [-0.057, -6.16, 15.456], [-0.204, -10.323, 15.536], [-4.186, -5.983, 15.539], [-2.122, -4.252, 15.544], [1.843, -4.064, 15.577], [0.092, -2.087, 15.588], [1.998, -8.146, 15.597], [-1.953, -8.305, 15.604], [-6.281, -4.148, 15.619], [-4.273, -10.569, 15.64], [-0.142, -0.181, 17.513], [-2.204, -6.369, 17.462], [-6.093, -6.274, 17.498], [0.12, -8.342, 17.499], [-4.127, -3.912, 17.49], [2.06, -6.007, 17.485], [-2.326, -10.272, 17.496], [-0.254, -4.052, 17.499], [-2.14, -2.043, 17.508], [-4.215, -8.269, 17.489], [-4.173, -6.029, 19.39], [2.038, -8.117, 19.419], [-6.288, -4.117, 19.401], [-0.066, -6.193, 19.414], [0.095, -2.086, 19.416], [-1.982, -8.282, 19.401], [-0.215, -10.307, 19.409], [1.86, -4.095, 19.406], [-4.258, -10.505, 19.396], [-2.166, -4.268, 19.417], [-0.11, -0.173, 21.321], [-2.254, -6.393, 21.316], [-6.068, -6.288, 21.294], [0.131, -8.358, 21.345], [-4.161, -3.902, 21.323], [2.131, -5.988, 21.315], [-2.364, -10.248, 21.291], [-0.258, -4.03, 21.348], [-2.137, -2.036, 21.335], [-4.214, -8.267, 21.343]]}, "structure_relaxed_in_r2scan": {"lattice_angstrom": [[-8.308, -4.154, 0.0], [4.154, -8.308, 0.0], [-0.054, -4.116, 38.744]], "species": ["Ga", "Ga", "Ga", "Ga", "Ga", "Ga", "Ga", "Ga", "Ga", "Ga", "Ga", "Ti", "Ti", "Ti", "Ti", "Ti", "Ti", "Ti", "Ti", "As", "As", "As", "As", "As", "As", "As", "In", "In", "In", "In", "In", "As", "As", "As", "As", "As", "Ga", "Ga", "Ga", "Ga", "Ga", "As", "As", "As", "As", "As", "In", "In", "In", "In", "In", "As", "As", "As", "As", "As", "Ga", "Ga", "Ga", "Ga", "Ga", "As", "As", "As", "As", "As", "In", "In", "In", "In", "In", "As", "As", "As", "As", "As", "Ga", "Ga", "Ga", "Ga", "Ga", "As", "As", "As", "As", "As", "In", "In", "In", "In", "In", "As", "As", "As", "As", "As", "Ga", "Ga", "Ga", "Ga", "Ga", "Ti", "As", "As", "As", "As", "As", "Ti", "Ti", "Ga", "Ti", "Ti", "Ti", "Ti", "Ti", "Ga", "Ti", "Ga", "Ga", "Ga", "Ga", "Ga", "Ga", "Ga", "Ga", "Ga", "Ga", "Ti", "Ti", "Ti", "Ti", "Ti", "Ti", "Ti", "Ti", "Ga", "Ga", "Ga", "Ga", "Ga", "Ga", "Ga", "Ga", "Ga", "Ga", "Ga", "Ga", "Ti", "Ti", "Ti", "Ti", "Ti", "Ti", "Ti", "Ti", "Ga", "Ga"], "cartesian_positions_angstrom": [[-0.004, -2.082, -15.718], [-2.08, -8.309, -15.583], [-6.198, -8.122, -15.574], [2.041, -8.501, -15.572], [-0.009, -10.201, -15.56], [-4.153, -6.417, -15.562], [-1.955, -4.148, -15.549], [-6.357, -4.168, -15.545], [-0.326, -6.211, -15.567], [-3.835, -10.413, -15.566], [2.075, -6.232, -13.897], [0.095, -8.074, -13.736], [-4.25, -8.545, -13.74], [0.263, -4.412, -13.67], [3.882, -8.054, -13.663], [-1.725, -10.649, -13.581], [-2.437, -5.971, -13.582], [-2.443, -2.378, -13.513], [-5.864, -5.933, -13.506], [-4.155, -4.153, -13.239], [-0.0, -2.079, -13.151], [-2.079, -8.31, -12.285], [-6.004, -8.383, -11.944], [1.844, -8.241, -11.936], [-1.421, -4.453, -11.72], [-6.893, -3.859, -11.718], [-6.222, -6.153, -10.366], [-2.084, -2.159, -10.363], [2.078, -6.231, -10.182], [-2.035, -10.118, -10.202], [-2.116, -6.502, -10.2], [0.002, -2.078, -8.733], [-4.1, -2.082, -8.659], [-4.207, -6.228, -8.66], [-0.018, -6.275, -8.616], [-4.134, -10.342, -8.616], [-4.199, -8.288, -7.254], [-4.152, -4.155, -7.291], [0.048, -8.329, -7.253], [-0.026, -4.138, -7.323], [0.03, -0.017, -7.324], [2.034, -4.15, -5.916], [-6.226, -4.159, -5.928], [-2.076, -8.308, -5.93], [-2.079, -4.148, -5.928], [2.124, -8.312, -5.916], [2.077, -6.231, -4.323], [-6.231, -6.231, -4.323], [-2.077, -10.385, -4.323], [-2.077, -6.231, -4.323], [-2.077, -2.077, -4.323], [-4.154, -10.385, -2.726], [-4.154, -6.231, -2.726], [-4.154, -2.077, -2.726], [0.0, -6.231, -2.726], [0.0, -2.077, -2.726], [-4.154, -8.308, -1.363], [-4.154, -4.154, -1.363], [0.0, -8.308, -1.363], [0.0, -4.154, -1.363], [0.0, 0.0, -1.363], [2.077, -4.154, 0.0], [-6.231, -4.154, 0.0], [-2.077, -8.308, 0.0], [-2.077, -4.154, 0.0], [2.077, -8.308, 0.0], [2.077, -6.231, 1.597], [-6.231, -6.231, 1.597], [-2.077, -10.385, 1.597], [-2.077, -6.231, 1.597], [-2.077, -2.077, 1.597], [-4.154, -10.385, 3.195], [-4.154, -6.231, 3.195], [-4.154, -2.077, 3.195], [0.0, -6.231, 3.195], [0.0, -2.077, 3.195], [-4.154, -8.308, 4.557], [-4.154, -4.154, 4.557], [0.0, -8.308, 4.557], [0.0, -4.154, 4.557], [0.0, 0.0, 4.557], [2.065, -4.157, 5.928], [-6.239, -4.148, 5.931], [-2.075, -8.306, 5.912], [-2.066, -4.131, 5.93], [2.082, -8.307, 5.925], [-2.064, -6.224, 7.504], [-6.291, -6.233, 7.535], [2.094, -6.233, 7.54], [-2.072, -2.057, 7.558], [-2.076, -10.366, 7.533], [-4.181, -6.12, 9.074], [-0.004, -6.429, 9.116], [-4.138, -10.46, 9.096], [-4.141, -2.106, 9.146], [-0.025, -2.279, 9.207], [-4.156, -8.216, 10.232], [-0.037, -4.409, 10.448], [-4.189, -4.122, 10.531], [-0.003, -8.425, 10.577], [0.097, -1.589, 11.567], [-4.135, -10.462, 11.678], [2.077, -4.12, 11.88], [-2.168, -4.692, 11.876], [2.103, -7.803, 11.917], [-2.122, -8.437, 11.959], [-6.206, -3.901, 12.062], [-0.241, -3.871, 13.532], [0.134, -8.378, 13.591], [-2.195, -2.022, 13.633], [-4.07, -3.942, 13.616], [-6.132, -6.258, 13.634], [-2.224, -6.455, 13.714], [2.156, -5.99, 13.741], [-0.166, -0.203, 13.759], [-4.226, -8.258, 13.828], [-2.346, -10.274, 13.806], [-0.034, -6.161, 15.454], [-0.234, -10.346, 15.544], [-4.199, -5.967, 15.551], [-2.111, -4.251, 15.521], [1.842, -4.065, 15.567], [0.092, -2.077, 15.588], [2.001, -8.147, 15.577], [-1.95, -8.294, 15.606], [-6.286, -4.149, 15.625], [-4.248, -10.555, 15.644], [-0.172, -0.174, 17.5], [-2.22, -6.359, 17.441], [-6.091, -6.298, 17.481], [0.136, -8.377, 17.485], [-4.092, -3.916, 17.487], [2.089, -6.02, 17.473], [-2.308, -10.26, 17.496], [-0.248, -4.028, 17.484], [-2.134, -2.048, 17.478], [-4.209, -8.273, 17.458], [-4.181, -6.033, 19.366], [2.024, -8.099, 19.399], [-6.285, -4.123, 19.388], [-0.062, -6.193, 19.373], [0.103, -2.071, 19.392], [-1.96, -8.27, 19.374], [-0.205, -10.326, 19.393], [1.854, -4.111, 19.377], [-4.244, -10.505, 19.37], [-2.145, -4.29, 19.394], [-0.14, -0.157, 21.294], [-2.262, -6.396, 21.292], [-6.063, -6.311, 21.264], [0.13, -8.375, 21.314], [-4.127, -3.925, 21.295], [2.145, -5.992, 21.29], [-2.36, -10.235, 21.259], [-0.238, -4.022, 21.309], [-2.132, -2.043, 21.302], [-4.211, -8.271, 21.309]]}}, {"contact_face": "(001)", "contact_strains_percent": [5.2, 5.2], "area_angstrom2": 86.3, "formula": "As47Ga56In20Ti33", "electron_barrier_eV": 0.02, "hole_barrier_eV": 0.5, "interface_energy_J_per_m2": 0.37, "rough_electron_barriers_at_the_semiconductors_upper_and_lower_faces_from_the_field_in_its_middle_eV": [0.23, -0.2], "k_mesh": [4, 4, 1], "largest_force_eV_per_angstrom": 0.104, "relaxation_settled": true, "thickest_mixed_layer_angstrom": 1.6, "contact_atoms": 69, "contact_atoms_over_3.6_angstrom_from_the_semiconductors": 39, "structure_from_the_learned_potential": {"lattice_angstrom": [[4.154, 8.308, 0.0], [-8.308, 4.154, 0.0], [0.016, -0.606, 38.6]], "species": ["Ga", "Ga", "Ga", "Ga", "Ga", "Ga", "Ga", "Ga", "Ga", "Ga", "Ga", "Ti", "Ti", "Ti", "Ti", "Ti", "Ti", "Ti", "Ti", "As", "As", "As", "As", "As", "As", "Ti", "In", "In", "In", "In", "In", "As", "As", "As", "As", "As", "Ga", "Ga", "Ga", "Ga", "Ga", "As", "As", "As", "As", "As", "In", "In", "In", "In", "In", "As", "As", "As", "As", "As", "Ga", "Ga", "Ga", "Ga", "Ga", "As", "As", "As", "As", "As", "In", "In", "In", "In", "In", "As", "As", "As", "As", "As", "Ga", "Ga", "Ga", "Ga", "Ga", "As", "As", "As", "As", "As", "In", "In", "In", "In", "In", "As", "As", "As", "As", "As", "Ga", "Ga", "Ga", "Ga", "Ga", "As", "As", "As", "As", "As", "As", "Ti", "Ti", "Ti", "Ga", "Ti", "Ti", "Ti", "Ti", "Ti", "Ga", "Ga", "Ga", "Ga", "Ga", "Ga", "Ga", "Ga", "Ga", "Ga", "Ti", "Ti", "Ti", "Ti", "Ti", "Ti", "Ti", "Ti", "Ga", "Ga", "Ga", "Ga", "Ga", "Ga", "Ga", "Ga", "Ga", "Ga", "Ga", "Ga", "Ti", "Ti", "Ti", "Ti", "Ti", "Ti", "Ti", "Ti", "Ga", "Ga"], "cartesian_positions_angstrom": [[-7.78, 4.836, -15.471], [-1.571, 6.863, -15.454], [-1.354, 9.686, -15.46], [-3.898, 10.364, -15.464], [-1.772, 4.048, -15.444], [-4.889, 4.576, -15.441], [1.815, 9.184, -15.432], [1.178, 6.606, -15.435], [-4.324, 7.154, -15.407], [0.769, 3.488, -15.356], [-3.667, 2.693, -13.594], [-0.025, 8.393, -13.568], [-3.018, 5.332, -13.53], [-6.168, 3.161, -13.556], [-3.23, 8.742, -13.513], [2.896, 7.241, -13.523], [-1.173, 2.287, -13.44], [-6.035, 6.425, -13.458], [0.03, 5.267, -13.417], [-7.853, 4.735, -12.769], [-5.652, 8.95, -12.636], [-1.799, 7.205, -12.129], [-4.854, 4.628, -11.863], [1.565, 8.501, -11.691], [-1.286, 4.024, -11.59], [-4.279, 6.922, -11.274], [-2.163, 10.286, -10.902], [-7.082, 6.82, -10.74], [2.177, 6.219, -10.312], [-2.176, 2.084, -9.897], [-1.941, 5.953, -9.754], [-3.993, 10.373, -8.817], [-4.368, 6.276, -8.76], [-0.324, 10.393, -8.799], [0.235, 6.206, -8.509], [0.011, 2.047, -8.514], [-4.262, 4.144, -7.372], [-4.109, 8.331, -7.36], [0.031, -0.116, -7.292], [0.033, 4.13, -7.154], [0.0, 8.389, -7.291], [-6.243, 4.148, -5.912], [2.152, 4.149, -5.91], [2.092, 8.319, -5.947], [-2.144, 4.158, -5.963], [-2.072, 8.306, -5.94], [-2.077, 10.385, -4.323], [-6.231, 6.231, -4.323], [2.077, 6.231, -4.323], [-2.077, 2.077, -4.323], [-2.077, 6.231, -4.323], [-4.154, 2.077, -2.726], [-4.154, 6.231, -2.726], [-4.154, 10.385, -2.726], [0.0, 2.077, -2.726], [0.0, 6.231, -2.726], [-4.154, 4.154, -1.363], [-4.154, 8.308, -1.363], [0.0, 0.0, -1.363], [0.0, 4.154, -1.363], [0.0, 8.308, -1.363], [-6.231, 4.154, 0.0], [2.077, 4.154, 0.0], [2.077, 8.308, 0.0], [-2.077, 4.154, 0.0], [-2.077, 8.308, 0.0], [-2.077, 10.385, 1.597], [-6.231, 6.231, 1.597], [2.077, 6.231, 1.597], [-2.077, 2.077, 1.597], [-2.077, 6.231, 1.597], [-4.154, 2.077, 3.195], [-4.154, 6.231, 3.195], [-4.154, 10.385, 3.195], [0.0, 2.077, 3.195], [0.0, 6.231, 3.195], [-4.154, 4.154, 4.557], [-4.154, 8.308, 4.557], [0.0, 0.0, 4.557], [0.0, 4.154, 4.557], [0.0, 8.308, 4.557], [-6.241, 4.192, 5.948], [2.065, 4.132, 5.95], [2.079, 8.214, 5.911], [-2.065, 4.185, 5.921], [-2.07, 8.329, 5.901], [-1.99, 2.023, 7.397], [-2.118, 10.405, 7.502], [-2.0, 6.29, 7.528], [1.928, 6.172, 7.602], [-6.225, 6.241, 7.616], [-4.086, 2.114, 8.935], [-4.216, 10.282, 9.125], [-4.067, 6.269, 9.152], [-0.051, 2.13, 9.17], [-0.088, 6.086, 9.326], [-3.288, 4.115, 10.171], [-0.084, 8.366, 10.243], [3.92, 8.275, 10.239], [-4.084, 8.281, 10.613], [-0.871, 3.868, 10.949], [-1.928, 9.129, 11.763], [1.883, 8.455, 11.775], [-4.837, 4.157, 12.055], [-7.688, 4.18, 12.568], [-5.611, 8.363, 12.68], [-1.49, 6.145, 12.908], [0.253, 4.446, 13.478], [0.077, 8.022, 13.504], [2.969, 6.721, 13.556], [-3.53, 2.249, 13.601], [-6.048, 5.92, 13.589], [-0.963, 1.718, 13.615], [-3.224, 7.93, 13.619], [-1.972, 10.826, 13.634], [-3.313, 4.807, 13.891], [1.252, 6.026, 15.459], [1.868, 8.605, 15.497], [-3.863, 9.734, 15.496], [0.816, 2.832, 15.536], [-1.748, 3.412, 15.538], [-1.281, 9.1, 15.566], [-7.791, 4.193, 15.571], [-1.507, 6.3, 15.589], [-4.434, 6.603, 15.606], [-5.039, 3.953, 15.627], [-0.079, 4.671, 17.422], [-2.202, 10.904, 17.476], [-3.128, 4.82, 17.414], [3.056, 6.892, 17.42], [0.067, 7.727, 17.436], [-6.198, 5.651, 17.485], [-3.019, 7.926, 17.439], [-0.913, 1.617, 17.438], [-3.624, 2.121, 17.456], [-5.712, 8.359, 17.418], [1.285, 6.005, 19.344], [-4.926, 3.944, 19.359], [-1.806, 3.428, 19.336], [-3.919, 9.689, 19.363], [-1.55, 6.281, 19.324], [-7.789, 4.204, 19.381], [-4.383, 6.56, 19.349], [1.843, 8.624, 19.357], [-1.285, 9.123, 19.357], [0.806, 2.885, 19.361], [-0.09, 4.647, 21.24], [-2.164, 10.944, 21.27], [-3.114, 4.842, 21.246], [3.04, 6.903, 21.28], [0.026, 7.719, 21.255], [-6.148, 5.686, 21.302], [-3.012, 7.887, 21.258], [-0.914, 1.646, 21.282], [-3.618, 2.124, 21.254], [-5.701, 8.364, 21.316]]}, "structure_relaxed_in_r2scan": {"lattice_angstrom": [[4.154, 8.308, 0.0], [-8.308, 4.154, 0.0], [0.014, -0.635, 38.534]], "species": ["Ga", "Ga", "Ga", "Ga", "Ga", "Ga", "Ga", "Ga", "Ga", "Ga", "Ga", "Ti", "Ti", "Ti", "Ti", "Ti", "Ti", "Ti", "Ti", "As", "As", "As", "As", "As", "As", "Ti", "In", "In", "In", "In", "In", "As", "As", "As", "As", "As", "Ga", "Ga", "Ga", "Ga", "Ga", "As", "As", "As", "As", "As", "In", "In", "In", "In", "In", "As", "As", "As", "As", "As", "Ga", "Ga", "Ga", "Ga", "Ga", "As", "As", "As", "As", "As", "In", "In", "In", "In", "In", "As", "As", "As", "As", "As", "Ga", "Ga", "Ga", "Ga", "Ga", "As", "As", "As", "As", "As", "In", "In", "In", "In", "In", "As", "As", "As", "As", "As", "Ga", "Ga", "Ga", "Ga", "Ga", "As", "As", "As", "As", "As", "As", "Ti", "Ti", "Ti", "Ga", "Ti", "Ti", "Ti", "Ti", "Ti", "Ga", "Ga", "Ga", "Ga", "Ga", "Ga", "Ga", "Ga", "Ga", "Ga", "Ti", "Ti", "Ti", "Ti", "Ti", "Ti", "Ti", "Ti", "Ga", "Ga", "Ga", "Ga", "Ga", "Ga", "Ga", "Ga", "Ga", "Ga", "Ga", "Ga", "Ti", "Ti", "Ti", "Ti", "Ti", "Ti", "Ti", "Ti", "Ga", "Ga"], "cartesian_positions_angstrom": [[-7.768, 4.882, -15.458], [-1.595, 6.914, -15.417], [-1.333, 9.732, -15.442], [-3.86, 10.415, -15.445], [-1.804, 4.105, -15.438], [-4.907, 4.57, -15.444], [1.81, 9.224, -15.397], [1.159, 6.659, -15.416], [-4.314, 7.152, -15.393], [0.754, 3.512, -15.343], [-3.69, 2.69, -13.621], [-0.047, 8.41, -13.538], [-3.105, 5.316, -13.526], [-6.187, 3.225, -13.515], [-3.231, 8.754, -13.51], [2.9, 7.243, -13.517], [-1.174, 2.374, -13.474], [-6.038, 6.391, -13.498], [-0.077, 5.343, -13.455], [-7.903, 4.794, -12.755], [-5.681, 8.911, -12.82], [-1.831, 7.143, -12.188], [-4.913, 4.668, -11.792], [1.531, 8.351, -11.636], [-1.242, 4.022, -11.542], [-4.299, 6.98, -11.254], [-2.144, 10.205, -10.905], [-7.042, 7.027, -10.682], [2.16, 6.047, -10.291], [-2.133, 2.003, -9.966], [-1.93, 5.978, -9.766], [-3.982, 10.355, -8.811], [-4.351, 6.281, -8.736], [-0.28, 10.39, -8.805], [0.223, 6.198, -8.452], [0.022, 2.023, -8.524], [-4.248, 4.134, -7.385], [-4.096, 8.329, -7.352], [0.045, -0.115, -7.304], [0.009, 4.097, -7.147], [0.01, 8.399, -7.282], [-6.23, 4.145, -5.912], [2.148, 4.147, -5.911], [2.105, 8.317, -5.942], [-2.157, 4.154, -5.948], [-2.064, 8.308, -5.926], [-2.077, 10.385, -4.323], [-6.231, 6.231, -4.323], [2.077, 6.231, -4.323], [-2.077, 2.077, -4.323], [-2.077, 6.231, -4.323], [-4.154, 2.077, -2.726], [-4.154, 6.231, -2.726], [-4.154, 10.385, -2.726], [0.0, 2.077, -2.726], [0.0, 6.231, -2.726], [-4.154, 4.154, -1.363], [-4.154, 8.308, -1.363], [0.0, 0.0, -1.363], [0.0, 4.154, -1.363], [0.0, 8.308, -1.363], [-6.231, 4.154, 0.0], [2.077, 4.154, 0.0], [2.077, 8.308, 0.0], [-2.077, 4.154, 0.0], [-2.077, 8.308, 0.0], [-2.077, 10.385, 1.597], [-6.231, 6.231, 1.597], [2.077, 6.231, 1.597], [-2.077, 2.077, 1.597], [-2.077, 6.231, 1.597], [-4.154, 2.077, 3.195], [-4.154, 6.231, 3.195], [-4.154, 10.385, 3.195], [0.0, 2.077, 3.195], [0.0, 6.231, 3.195], [-4.154, 4.154, 4.557], [-4.154, 8.308, 4.557], [0.0, 0.0, 4.557], [0.0, 4.154, 4.557], [0.0, 8.308, 4.557], [-6.235, 4.191, 5.933], [2.07, 4.138, 5.933], [2.079, 8.214, 5.902], [-2.073, 4.198, 5.919], [-2.07, 8.321, 5.898], [-2.006, 2.028, 7.388], [-2.095, 10.399, 7.491], [-2.0, 6.296, 7.553], [1.929, 6.17, 7.597], [-6.186, 6.246, 7.596], [-4.09, 2.094, 8.953], [-4.202, 10.274, 9.097], [-4.067, 6.269, 9.183], [-0.026, 2.14, 9.105], [-0.068, 6.084, 9.337], [-3.239, 4.108, 10.191], [-0.045, 8.354, 10.303], [3.972, 8.29, 10.19], [-4.033, 8.302, 10.639], [-0.821, 3.84, 10.909], [-1.906, 9.146, 11.782], [1.958, 8.452, 11.788], [-4.726, 4.096, 12.121], [-7.684, 4.2, 12.492], [-5.606, 8.372, 12.721], [-1.505, 6.169, 12.937], [0.247, 4.486, 13.498], [0.057, 8.055, 13.453], [3.023, 6.783, 13.598], [-3.554, 2.268, 13.713], [-6.074, 5.87, 13.612], [-0.978, 1.675, 13.627], [-3.224, 7.938, 13.649], [-2.003, 10.849, 13.644], [-3.307, 4.844, 13.966], [1.24, 6.055, 15.455], [1.86, 8.611, 15.501], [-3.836, 9.772, 15.507], [0.788, 2.817, 15.515], [-1.772, 3.401, 15.548], [-1.288, 9.089, 15.551], [-7.788, 4.206, 15.555], [-1.527, 6.329, 15.618], [-4.456, 6.615, 15.613], [-5.062, 3.935, 15.632], [-0.073, 4.665, 17.38], [-2.213, 10.885, 17.491], [-3.15, 4.82, 17.413], [3.02, 6.902, 17.393], [0.072, 7.737, 17.429], [-6.202, 5.675, 17.455], [-3.052, 7.953, 17.413], [-0.928, 1.637, 17.438], [-3.644, 2.12, 17.444], [-5.731, 8.381, 17.378], [1.266, 5.999, 19.322], [-4.956, 3.965, 19.328], [-1.801, 3.448, 19.312], [-3.953, 9.7, 19.344], [-1.551, 6.292, 19.307], [-7.802, 4.218, 19.352], [-4.387, 6.578, 19.326], [1.845, 8.616, 19.339], [-1.301, 9.106, 19.329], [0.801, 2.888, 19.337], [-0.09, 4.636, 21.232], [-2.167, 10.926, 21.213], [-3.144, 4.834, 21.189], [3.019, 6.902, 21.277], [0.033, 7.723, 21.214], [-6.142, 5.708, 21.266], [-3.028, 7.926, 21.236], [-0.936, 1.658, 21.254], [-3.627, 2.124, 21.209], [-5.712, 8.368, 21.288]]}}, {"contact_face": "(100)", "contact_strains_percent": [4.5, -0.2], "area_angstrom2": 103.5, "formula": "As54Ga73In24Ti39", "electron_barrier_eV": -0.12, "hole_barrier_eV": 0.64, "interface_energy_J_per_m2": 0.79, "k_mesh": [4, 2, 1], "largest_force_eV_per_angstrom": 0.101, "relaxation_settled": true, "thickest_mixed_layer_angstrom": 1.2, "contact_atoms": 87, "contact_atoms_over_3.6_angstrom_from_the_semiconductors": 52, "structure_from_the_learned_potential": {"lattice_angstrom": [[8.308, 0.0, 0.0], [0.0, 12.462, 0.0], [-2.024, 2.606, 38.461]], "species": ["Ga", "Ga", "Ga", "Ga", "Ti", "Ti", "Ti", "Ti", "Ga", "Ga", "Ga", "Ga", "Ti", "Ti", "Ti", "Ti", "Ga", "Ga", "Ga", "Ga", "Ti", "Ti", "As", "As", "Ti", "Ti", "As", "As", "Ti", "Ti", "As", "As", "In", "In", "In", "In", "As", "As", "In", "In", "As", "As", "As", "As", "Ga", "Ga", "Ga", "Ga", "Ga", "Ga", "As", "As", "As", "As", "As", "As", "In", "In", "In", "In", "In", "In", "As", "As", "As", "As", "As", "As", "Ga", "Ga", "Ga", "Ga", "Ga", "Ga", "As", "As", "As", "As", "As", "As", "In", "In", "In", "In", "In", "In", "As", "As", "As", "As", "As", "As", "Ga", "Ga", "Ga", "Ga", "Ga", "Ga", "As", "As", "As", "As", "As", "As", "In", "In", "In", "In", "In", "In", "As", "As", "As", "As", "As", "As", "Ga", "Ga", "Ga", "Ga", "Ga", "Ga", "Ti", "As", "Ga", "As", "As", "As", "As", "As", "Ti", "Ti", "Ti", "Ti", "Ga", "Ga", "Ga", "Ga", "Ti", "Ti", "Ti", "Ti", "Ga", "Ga", "Ga", "Ga", "Ga", "Ga", "Ga", "Ga", "Ga", "Ga", "Ga", "Ga", "Ti", "Ti", "Ti", "Ti", "Ga", "Ga", "Ga", "Ga", "Ti", "Ti", "Ti", "Ti", "Ga", "Ga", "Ga", "Ga", "Ti", "Ti", "Ti", "Ti", "Ga", "Ga", "Ga", "Ga", "Ti", "Ti", "Ti", "Ti", "Ga", "Ga", "Ga", "Ga", "Ga", "Ga", "Ga", "Ga"], "cartesian_positions_angstrom": [[2.023, 2.388, -16.108], [6.176, 2.387, -16.109], [2.021, 8.671, -15.951], [6.176, 8.67, -15.951], [8.258, 4.36, -15.457], [4.103, 4.359, -15.457], [4.099, 10.59, -15.314], [8.254, 10.589, -15.314], [6.18, 6.044, -14.798], [2.026, 6.044, -14.797], [6.176, 12.275, -14.842], [2.022, 12.275, -14.842], [4.1, 7.903, -14.229], [8.255, 7.902, -14.228], [8.253, 1.656, -14.347], [4.099, 1.657, -14.346], [6.183, 3.591, -13.763], [2.029, 3.591, -13.763], [2.025, 9.902, -13.45], [6.179, 9.902, -13.45], [8.263, 5.316, -12.787], [4.11, 5.316, -12.787], [6.183, 7.391, -12.539], [2.029, 7.391, -12.539], [4.086, 11.782, -12.771], [8.241, 11.782, -12.771], [6.173, 1.081, -12.572], [2.019, 1.082, -12.572], [4.12, 2.579, -11.573], [8.273, 2.579, -11.574], [6.195, 4.202, -11.284], [2.041, 4.201, -11.284], [2.08, 10.315, -10.466], [6.232, 10.316, -10.466], [6.244, 6.576, -10.021], [2.09, 6.574, -10.021], [4.153, 10.246, -8.755], [0.002, 10.245, -8.754], [6.224, 0.68, -9.856], [2.07, 0.683, -9.855], [4.147, 2.125, -8.907], [8.299, 2.126, -8.907], [4.166, 6.327, -8.514], [8.32, 6.325, -8.515], [-0.002, -0.068, -7.376], [8.31, 4.114, -7.334], [8.32, 8.372, -7.183], [4.152, 12.396, -7.376], [4.156, 4.114, -7.334], [4.166, 8.375, -7.184], [6.229, 0.0, -5.983], [6.234, 4.132, -5.967], [6.242, 8.325, -5.873], [2.075, 12.462, -5.983], [2.08, 4.132, -5.966], [2.088, 8.325, -5.874], [6.231, 10.385, -4.323], [6.231, 2.077, -4.323], [6.231, 6.231, -4.323], [2.077, 10.385, -4.323], [2.077, 2.077, -4.323], [2.077, 6.231, -4.323], [0.0, 10.385, -2.726], [8.308, 2.077, -2.726], [8.308, 6.231, -2.726], [4.154, 10.385, -2.726], [4.154, 2.077, -2.726], [4.154, 6.231, -2.726], [0.0, 0.0, -1.363], [8.308, 4.154, -1.363], [8.308, 8.308, -1.363], [4.154, 12.462, -1.363], [4.154, 4.154, -1.363], [4.154, 8.308, -1.363], [6.231, 0.0, 0.0], [6.231, 4.154, 0.0], [6.231, 8.308, 0.0], [2.077, 12.462, 0.0], [2.077, 4.154, 0.0], [2.077, 8.308, 0.0], [6.231, 10.385, 1.597], [6.231, 2.077, 1.597], [6.231, 6.231, 1.597], [2.077, 10.385, 1.597], [2.077, 2.077, 1.597], [2.077, 6.231, 1.597], [0.0, 10.385, 3.195], [8.308, 2.077, 3.195], [8.308, 6.231, 3.195], [4.154, 10.385, 3.195], [4.154, 2.077, 3.195], [4.154, 6.231, 3.195], [0.0, 0.0, 4.557], [8.308, 4.154, 4.557], [8.308, 8.308, 4.557], [4.154, 12.462, 4.557], [4.154, 4.154, 4.557], [4.154, 8.308, 4.557], [6.231, -0.031, 5.914], [6.237, 4.195, 5.923], [6.222, 8.285, 5.926], [2.075, 12.401, 5.944], [2.074, 4.204, 5.961], [2.087, 8.293, 5.932], [6.208, 2.081, 7.426], [2.079, 2.062, 7.447], [6.155, 10.358, 7.515], [2.136, 10.319, 7.582], [6.208, 6.241, 7.574], [2.116, 6.286, 7.616], [4.157, 2.082, 9.018], [8.285, 2.029, 9.046], [8.268, 10.126, 9.105], [8.293, 6.439, 9.197], [4.188, 6.364, 9.257], [4.176, 10.351, 9.277], [8.203, 12.173, 10.27], [4.161, 4.14, 10.345], [8.301, 4.379, 10.407], [4.239, 0.085, 10.429], [4.755, 8.376, 10.859], [7.785, 8.354, 10.919], [8.294, 1.968, 11.587], [2.046, 0.026, 11.731], [2.026, 10.016, 11.865], [2.078, 3.861, 11.828], [6.222, 3.89, 11.822], [6.294, 12.457, 11.868], [4.125, 6.372, 12.791], [0.009, 6.338, 12.809], [6.22, 8.07, 13.178], [2.06, 7.98, 13.346], [6.154, 1.94, 13.442], [2.138, 1.889, 13.447], [4.173, 9.888, 13.618], [8.258, 9.891, 13.657], [4.136, 3.577, 13.845], [-0.005, 3.539, 13.878], [6.214, 5.318, 14.2], [2.071, 5.294, 14.265], [6.213, 11.525, 14.352], [2.081, 11.537, 14.368], [-0.007, 0.947, 14.822], [4.149, 0.972, 14.917], [4.161, 7.367, 15.096], [8.284, 7.368, 15.099], [6.227, 9.227, 15.576], [2.082, 9.257, 15.619], [6.258, 3.122, 15.707], [2.035, 3.081, 15.709], [-0.003, 11.218, 16.23], [4.146, 11.215, 16.239], [4.147, 5.033, 16.288], [8.298, 5.034, 16.297], [2.071, 6.944, 16.858], [2.059, 0.702, 16.805], [6.226, 6.938, 16.855], [6.24, 0.719, 16.785], [4.152, 8.661, 17.626], [4.148, 2.376, 17.549], [-0.008, 8.657, 17.625], [-0.007, 2.387, 17.559], [2.075, 4.288, 17.976], [2.069, 10.505, 17.935], [6.223, 4.29, 17.987], [6.23, 10.505, 17.908], [4.15, 6.175, 18.716], [4.152, 12.384, 18.697], [-0.004, 6.176, 18.723], [-0.006, 12.385, 18.701], [2.075, 8.072, 19.506], [2.075, 1.807, 19.486], [6.226, 8.072, 19.505], [6.226, 1.806, 19.483], [4.148, 3.679, 19.845], [4.151, 9.958, 19.896], [-0.003, 3.683, 19.845], [-0.008, 9.956, 19.894], [2.077, 5.387, 20.57], [2.073, 11.63, 20.606], [6.227, 5.386, 20.573], [6.229, 11.63, 20.601], [4.152, 7.337, 21.16], [4.151, 1.063, 21.172], [-0.002, 7.337, 21.158], [-0.004, 1.064, 21.172], [2.085, 9.323, 21.829], [2.086, 3.04, 21.78], [6.24, 9.325, 21.829], [6.242, 3.037, 21.779]]}, "structure_relaxed_in_r2scan": {"lattice_angstrom": [[8.308, 0.0, 0.0], [0.0, 12.462, 0.0], [-1.998, 2.574, 38.451]], "species": ["Ga", "Ga", "Ga", "Ga", "Ti", "Ti", "Ti", "Ti", "Ga", "Ga", "Ga", "Ga", "Ti", "Ti", "Ti", "Ti", "Ga", "Ga", "Ga", "Ga", "Ti", "Ti", "As", "As", "Ti", "Ti", "As", "As", "Ti", "Ti", "As", "As", "In", "In", "In", "In", "As", "As", "In", "In", "As", "As", "As", "As", "Ga", "Ga", "Ga", "Ga", "Ga", "Ga", "As", "As", "As", "As", "As", "As", "In", "In", "In", "In", "In", "In", "As", "As", "As", "As", "As", "As", "Ga", "Ga", "Ga", "Ga", "Ga", "Ga", "As", "As", "As", "As", "As", "As", "In", "In", "In", "In", "In", "In", "As", "As", "As", "As", "As", "As", "Ga", "Ga", "Ga", "Ga", "Ga", "Ga", "As", "As", "As", "As", "As", "As", "In", "In", "In", "In", "In", "In", "As", "As", "As", "As", "As", "As", "Ga", "Ga", "Ga", "Ga", "Ga", "Ga", "Ti", "As", "Ga", "As", "As", "As", "As", "As", "Ti", "Ti", "Ti", "Ti", "Ga", "Ga", "Ga", "Ga", "Ti", "Ti", "Ti", "Ti", "Ga", "Ga", "Ga", "Ga", "Ga", "Ga", "Ga", "Ga", "Ga", "Ga", "Ga", "Ga", "Ti", "Ti", "Ti", "Ti", "Ga", "Ga", "Ga", "Ga", "Ti", "Ti", "Ti", "Ti", "Ga", "Ga", "Ga", "Ga", "Ti", "Ti", "Ti", "Ti", "Ga", "Ga", "Ga", "Ga", "Ti", "Ti", "Ti", "Ti", "Ga", "Ga", "Ga", "Ga", "Ga", "Ga", "Ga", "Ga"], "cartesian_positions_angstrom": [[1.99, 2.397, -16.11], [6.143, 2.395, -16.108], [1.988, 8.714, -15.98], [6.143, 8.713, -15.979], [8.222, 4.357, -15.495], [4.072, 4.354, -15.496], [4.058, 10.592, -15.377], [8.213, 10.59, -15.373], [6.149, 5.999, -14.859], [1.994, 5.998, -14.86], [6.132, 12.229, -14.808], [1.978, 12.229, -14.808], [4.069, 7.89, -14.295], [8.221, 7.887, -14.295], [8.217, 1.661, -14.356], [4.06, 1.661, -14.355], [6.154, 3.58, -13.755], [1.999, 3.58, -13.756], [1.981, 9.872, -13.481], [6.138, 9.872, -13.479], [8.236, 5.293, -12.801], [4.08, 5.295, -12.802], [6.149, 7.294, -12.68], [1.997, 7.294, -12.681], [4.028, 11.777, -12.754], [8.182, 11.774, -12.75], [6.126, 1.049, -12.591], [1.97, 1.048, -12.591], [4.092, 2.654, -11.659], [8.25, 2.653, -11.656], [6.171, 4.283, -11.307], [2.016, 4.284, -11.309], [2.115, 10.18, -10.391], [6.273, 10.174, -10.392], [6.244, 7.132, -9.992], [2.09, 7.149, -9.992], [4.191, 10.287, -8.635], [0.036, 10.288, -8.632], [6.276, 0.589, -9.901], [2.121, 0.592, -9.902], [4.188, 2.049, -8.921], [8.341, 2.049, -8.92], [4.165, 6.311, -8.616], [8.324, 6.311, -8.617], [0.01, -0.058, -7.329], [8.329, 4.109, -7.379], [8.33, 8.313, -7.182], [4.164, 12.404, -7.33], [4.174, 4.109, -7.379], [4.176, 8.314, -7.183], [6.239, 0.012, -5.945], [6.248, 4.142, -5.982], [6.25, 8.31, -5.859], [2.085, 12.474, -5.945], [2.094, 4.142, -5.981], [2.097, 8.31, -5.859], [6.231, 10.385, -4.323], [6.231, 2.077, -4.323], [6.231, 6.231, -4.323], [2.077, 10.385, -4.323], [2.077, 2.077, -4.323], [2.077, 6.231, -4.323], [0.0, 10.385, -2.726], [8.308, 2.077, -2.726], [8.308, 6.231, -2.726], [4.154, 10.385, -2.726], [4.154, 2.077, -2.726], [4.154, 6.231, -2.726], [0.0, 0.0, -1.363], [8.308, 4.154, -1.363], [8.308, 8.308, -1.363], [4.154, 12.462, -1.363], [4.154, 4.154, -1.363], [4.154, 8.308, -1.363], [6.231, 0.0, 0.0], [6.231, 4.154, 0.0], [6.231, 8.308, 0.0], [2.077, 12.462, 0.0], [2.077, 4.154, 0.0], [2.077, 8.308, 0.0], [6.231, 10.385, 1.597], [6.231, 2.077, 1.597], [6.231, 6.231, 1.597], [2.077, 10.385, 1.597], [2.077, 2.077, 1.597], [2.077, 6.231, 1.597], [0.0, 10.385, 3.195], [8.308, 2.077, 3.195], [8.308, 6.231, 3.195], [4.154, 10.385, 3.195], [4.154, 2.077, 3.195], [4.154, 6.231, 3.195], [0.0, 0.0, 4.557], [8.308, 4.154, 4.557], [8.308, 8.308, 4.557], [4.154, 12.462, 4.557], [4.154, 4.154, 4.557], [4.154, 8.308, 4.557], [6.231, -0.007, 5.904], [6.234, 4.207, 5.921], [6.223, 8.291, 5.911], [2.078, 12.412, 5.938], [2.075, 4.208, 5.953], [2.086, 8.298, 5.925], [6.208, 2.098, 7.448], [2.091, 2.07, 7.461], [6.174, 10.373, 7.495], [2.144, 10.33, 7.583], [6.205, 6.258, 7.588], [2.109, 6.288, 7.623], [4.159, 2.139, 9.048], [8.295, 2.065, 9.034], [8.27, 10.139, 9.079], [8.291, 6.454, 9.207], [4.177, 6.406, 9.262], [4.201, 10.384, 9.238], [8.214, 12.21, 10.232], [4.163, 4.207, 10.415], [8.301, 4.362, 10.398], [4.254, 0.114, 10.434], [4.718, 8.451, 10.897], [7.778, 8.415, 10.951], [8.285, 1.947, 11.636], [2.058, 0.021, 11.717], [2.039, 10.017, 11.884], [2.056, 3.832, 11.833], [6.249, 3.857, 11.836], [6.295, 12.432, 11.876], [4.13, 6.333, 12.795], [0.01, 6.375, 12.798], [6.205, 8.066, 13.168], [2.083, 7.974, 13.346], [6.16, 1.908, 13.452], [2.132, 1.872, 13.447], [4.19, 9.889, 13.565], [8.234, 9.904, 13.568], [4.139, 3.549, 13.891], [-0.002, 3.492, 13.961], [6.249, 5.27, 14.229], [2.049, 5.262, 14.274], [6.201, 11.514, 14.372], [2.085, 11.523, 14.355], [-0.003, 0.898, 14.786], [4.144, 0.933, 14.91], [4.169, 7.369, 15.071], [8.279, 7.387, 15.072], [6.216, 9.222, 15.567], [2.073, 9.251, 15.601], [6.204, 3.075, 15.727], [2.081, 3.05, 15.719], [-0.002, 11.214, 16.222], [4.136, 11.201, 16.244], [4.15, 5.042, 16.271], [8.297, 5.042, 16.283], [2.064, 6.945, 16.835], [2.052, 0.69, 16.779], [6.23, 6.937, 16.84], [6.239, 0.701, 16.769], [4.145, 8.621, 17.61], [4.144, 2.35, 17.558], [-0.007, 8.623, 17.609], [-0.008, 2.368, 17.555], [2.072, 4.276, 17.955], [2.063, 10.484, 17.895], [6.22, 4.278, 17.97], [6.227, 10.482, 17.866], [4.147, 6.15, 18.691], [4.144, 12.361, 18.676], [-0.009, 6.15, 18.702], [-0.01, 12.368, 18.675], [2.067, 8.051, 19.496], [2.071, 1.797, 19.489], [6.226, 8.048, 19.491], [6.218, 1.797, 19.482], [4.144, 3.672, 19.814], [4.15, 9.932, 19.845], [-0.007, 3.672, 19.814], [-0.013, 9.933, 19.846], [2.072, 5.343, 20.548], [2.066, 11.583, 20.584], [6.222, 5.339, 20.554], [6.223, 11.583, 20.578], [4.147, 7.275, 21.098], [4.145, 1.028, 21.125], [-0.007, 7.278, 21.104], [-0.014, 1.028, 21.123], [2.071, 9.286, 21.793], [2.067, 3.019, 21.781], [6.225, 9.286, 21.789], [6.22, 3.014, 21.781]]}}], "notes_on_the_results": {"notes": ["at electron barriers under 0.17 eV the Fermi level is inside r²SCAN's own conduction band, whose electrons may hold the barrier up", "in 1 of its 3 cells the two crystals have mixed, so the interface isn't abrupt: the barrier there is that of the mixed layer found, and not of the contact's own crystal and face, and the interface energy includes the heat of that reaction, as far as this thin cell and short search let it go", "the search could add or remove atoms at the chemical potentials given, as if from a reservoir, and the interface energy includes what that gained; had the two crystals been their only source, with pure elements left over or the alloy's proportions shifted, the same cells would give 1.07 J/m², or less if those elements reacted in turn", "along (001) this ordered alloy is a stack of pure planes, and the search tried only three of each face's four endings, so which parent compound's layer meets the contact, and a surplus of up to a plane, may come from that limit or from only a slight preference", "the calculated gap is 0.2 to 0.4 eV narrower than the measured one"]}, "run_times": ["structure search with the learned potential PET-MAD, 6 runs (127 to 190 atoms): 764 to 1,741 s each on 16 vCPUs (AMD EPYC).", "r²SCAN relaxation in our DFT code, 2 runs (156 to 157 atoms): 186 to 254 s each on 16 vCPUs (AMD EPYC).", "r²SCAN single point in our DFT code (157 atoms): 715 s on 60 vCPUs (AMD EPYC).", "r²SCAN single point in our DFT code, 2 runs (156 to 190 atoms): 173 to 193 s each on 60 vCPUs (AMD EPYC).", "r²SCAN relaxation in our DFT code (190 atoms): 636 s on 60 vCPUs (Intel Xeon)."]}